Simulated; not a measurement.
{"formula": "TlReF6", "space_group": "C2/m", "property": "a calculation that gave no result", "of": {"calculation": "magnetocrystalline anisotropy", "settings": {"functional": "r2SCAN", "self-consistent": false}}, "method": {"name": "magnetocrystalline anisotropy, for the crystal as relaxed in r²SCAN", "program": "dft"}, "notes": ["The remaining notes are on the crystal's structure and ground state.", "The magnetic orders were compared without spin–orbit coupling, which is strong on Re, and can change which is lowest.", "r²SCAN can choose the wrong magnetic order, or give one to a crystal that really has none."], "caution": "The crystal's structure or ground state is in some doubt; see the notes after the results.", "structure": {"cell": {"a": 6.882, "b": 7.875, "c": 4.98, "beta": 100.95}, "sites": [["Tl", "2a", 0, 0, 0], ["Re", "2d", 0, 0.5, 0.5], ["F", "4i", 0.236, 0, 0.5793], ["F", "8j", 0.0892, 0.3327, 0.7626]], "relaxed_in": "r²SCAN", "starting_structure": "a calculated one, made by putting other elements into a structure from the Materials Project or the Crystallography Open Database and relaxing it with the learned potential PET-OMat"}, "ground_state": {"method": "r²SCAN", "program": "dft", "energy_above_hull_meV_per_atom": 0, "magnetic_order": "ferromagnetic", "kind_of_order_is_decided_in_this_method": false}, "notes_on_the_results": {"notes": ["The anisotropy is not settled, since second variation couldn't be solved, and self-consistent runs alone aren't made for an order of so low a symmetry. The finest k-mesh has 60 points, with a smearing of 0.05 eV.", "The remaining notes are on the crystal's structure and ground state.", "The crystal's relaxation began in space group R-3m with 8 atoms in the primitive cell, and didn't keep that symmetry.", "The magnetic order is undecided, since the lowest states are too close to rank with confidence.", "The gap depends on the order: in r²SCAN and on the same k-points, another state, with opposed spins and no net moment, has a gap that is 0.11 eV wider.", "Without a U, the gap in r²SCAN of a compound with moments on an open d shell can be several times too narrow."]}, "run_times": {"this_calculation": ["r²SCAN single point with force-theorem magnetic anisotropy, stopped by an error (16 atoms, 60 k-points, spin-polarised): 42 s on 16 vCPUs (Intel Xeon).", "r²SCAN single point (16 atoms, 60 k-points, spin-polarised): 76 s on 4 vCPUs (Intel Xeon).", "pymatgen, Ewald sums of magnetic dipoles: 1 s on 4 vCPUs (AMD EPYC).", "Together these used 16 vCPU-minutes."]}}